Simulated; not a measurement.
{"molecule": "WH2F", "what": "The cross section and rate for the ionisation of fluorodihydridotungsten by electrons, with its polarisability, in the gas", "formula": "H2FW", "about": "Each species is calculated as one molecule in vacuum, in its lowest form found. Molecules are chosen to fill series, and some have never been made.", "series": ["The ions of MH2F, in the gas", "The ions of WH2X, in the gas", "The ions of WHₙF, in the gas", "The ions of WH₃₋ₙFₙ, in the gas", "The ions of WH2Fₙ, in the gas"], "method": {"structure": "The lowest form found of the neutral, a quartet, from starts that the learned potential OrbMol-v2 proposed. It was relaxed in ωB97X-D3(BJ), in PySCF.", "cross_section": "The binary-encounter-Bethe (BEB) model of Kim and Rudd (Phys. Rev. A 50, 3954), a formula with no fitted constant, on the binding and kinetic energies of Hartree–Fock orbitals from PySCF 2.15.1. Those are in def2-TZVP. The level with the largest share (66%) of the orbital that ωB97X-D3(BJ)'s ion lacks is moved to ωB97M-V's vertical ionisation energy, as is any that lies above that, and the others keep Hartree–Fock's energies, which are often too deep. The rates depend strongly on those levels, so they're rougher than the peak. It's the total over all the ions that a collision gives, but leaves out excitation followed by autoionisation. Orbitals of like energies are listed together. Atoms beyond Ne have that basis uncontracted, and SBKJC core potentials, after Huo and Kim (Chem. Phys. Lett. 319, 576). Ionisation from those cores is left out.", "on_G₀W₀'s_levels": "The same sum, on ωB97X-D3(BJ)'s orbitals in that basis, with their binding energies from PySCF's G₀W₀ (density-fitted, by analytic continuation), and with no level moved. Each estimates a band of the photoelectron spectrum, without spin–orbit coupling, though beyond about 20 eV a real band often breaks up into satellites. Levels that DFT puts deeper than 40 eV only keep DFT's energies, and are marked so. A level's make-up is Löwdin's, in the free atoms' orbitals. Each spin has levels of its own, which only roughly stand for the ion's multiplets.", "dipole_and_polarisability": "ωB97M-V without its VV10 term, in PySCF, with all electrons in x2c-TZVPPall and diffuse functions. The polarisability is the electronic part alone, from the dipole in small static fields."}, "checks_against_measurements": ["On 1 measured peak cross section of a transition metal's compound, BEB on Hartree–Fock's levels is off by 0.30 Å² (2.0%), but that is too few to judge. BEB on G₀W₀'s levels is off by 9.7%.", "The rates, and the cross sections away from the peak, aren't checked.", "On 23 measured first photoelectron bands of transition metals' compounds (mostly closed shells), G₀W₀ is off by a mean of 0.25 eV (2.6%) and at most 0.7 eV, which passes the limit of 5% that was set beforehand. Their deeper levels aren't checked.", "On 16 measured polarisabilities (of hydrides, halides, three metallocenes and OsO4), ωB97M-V is off by a mean of 0.31 Å³ (3.6%), which passes the limit of 6% that was set beforehand, as do its trends. It had no case like this one, so this counts as unchecked."], "vertical_ionisation_energy_eV": {"ωB97M-V": 8.71, "PBE0-D3(BJ)": 8.77, "r²SCAN-D4": 8.74, "B2GP-PLYP-D3(BJ)": 8.67, "CCSD(T)": 8.7}, "Hartree–Fock_orbitals_[binding_eV,kinetic_eV,electrons]": [[10.3, 43.6, 1, "moved to the ionisation energy"], [10.7, 44.6, 1], [10.9, 46.8, 1], [12.3, 21.9, 1], [12.5, 26.5, 1], [13.1, 17.7, 1], [13.3, 21.5, 1], [17.2, 79.3, 2], [17.5, 77.0, 1], [18.0, 80.0, 3], [41.6, 106.1, 2], [50.7, 51.4, 1], [52.4, 50.5, 2], [56.5, 49.3, 3], [92.7, 37.0, 1], [95.9, 36.2, 1], [714.8, 1013.4, 2]], "BEB_cross_section_Å²": {"10 eV": 0.0978, "12 eV": 0.359, "15 eV": 1.22, "20 eV": 2.73, "30 eV": 4.84, "50 eV": 6.38, "70 eV": 6.75, "100 eV": 6.65, "200 eV": 5.45, "500 eV": 3.32, "1000 eV": 2.04}, "its_peak": {"eV": 78, "Å²": 6.77}, "BEB_rate_coefficient_for_Maxwellian_electrons_m³_per_s": {"kT = 2 eV": {"value": 2.2e-16, "with_the_methods'_highest_and_lowest_ionisation_energies": [2.1e-16, 2.2e-16]}, "kT = 3 eV": {"value": 1.6e-15, "with_the_methods'_highest_and_lowest_ionisation_energies": [1.6e-15, 1.6e-15]}, "kT = 5 eV": {"value": 1e-14, "with_the_methods'_highest_and_lowest_ionisation_energies": [1e-14, 1e-14]}, "kT = 10 eV": {"value": 4.9e-14, "with_the_methods'_highest_and_lowest_ionisation_energies": [4.9e-14, 4.9e-14]}}, "on_G₀W₀'s_levels": {"G₀W₀_levels_[binding_eV,kinetic_eV,electrons,make-up]": [[8.6, 50.6, 1, "81% W 5d"], [9.1, 45.5, 1, "94% W 5d"], [9.3, 37.0, 1, "78% W 5d, 20% W 6s"], [11.5, 25.4, 1, "65% H 1s, 27% W 5d"], [11.9, 28.4, 1, "58% H 1s, 33% W 5d"], [12.3, 19.1, 1, "60% H 1s, 22% W 6s"], [12.8, 20.8, 1, "54% H 1s, 22% W 6s"], [15.2, 78.7, 2, "90% F 2p"], [15.5, 77.2, 2, "86% F 2p"], [16.1, 81.9, 2, "86% F 2p"], [36.0, 107.8, 2, "91% F 2s"], [47.7, 50.5, 2, "99% W 5p", "DFT's"], [48.8, 50.0, 1, "96% W 5p", "DFT's"], [50.1, 49.7, 3, "98% W 5p", "DFT's"], [84.8, 37.2, 2, "98% W 5s", "DFT's"], [673.6, 1012.9, 2, "100% F 1s", "DFT's"]], "BEB_cross_section_Å²": {"10 eV": 0.208, "12 eV": 0.663, "15 eV": 1.76, "20 eV": 3.61, "30 eV": 5.88, "50 eV": 7.49, "70 eV": 7.85, "100 eV": 7.67, "200 eV": 6.21, "500 eV": 3.74, "1000 eV": 2.3}, "its_peak": {"eV": 74, "Å²": 7.86}, "BEB_rate_coefficient_for_Maxwellian_electrons_m³_per_s": {"kT = 2 eV": 3.5e-16, "kT = 3 eV": 2.4e-15, "kT = 5 eV": 1.4e-14, "kT = 10 eV": 6.2e-14}, "agreement": "Its first level, at 8.64 eV, is 1% below ωB97M-V's vertical ionisation energy without its spin–orbit shift. Its peak is 16% above that on Hartree–Fock's levels, and its rate at kT = 3 eV is 49% above theirs."}, "in_ωB97M-V": {"dipole_moment_D": 1.23, "mean_polarisability_Å³": 6.96}, "atoms_in_ωB97X-D3(BJ)_Å": "W 0.000 0.000 0.000; H -0.298 1.107 -1.279; H -1.123 0.197 1.285; F 1.774 -0.394 0.428", "run_times": ["ωB97X-D3(BJ) relaxations of a neutral species, with its vibrations, and its single points in four functionals and with spin–orbit coupling, and its ions at that structure, its Hartree–Fock orbitals and its dipole in small fields, in PySCF (4 atoms): 395 s on 4 vCPUs (AMD EPYC).", "ωB97X-D3(BJ) single points of a neutral and its cation, with the neutral's Hartree–Fock orbitals and G0W0 levels, in PySCF (4 atoms): 15 s on 4 vCPUs (Intel Xeon)."]}